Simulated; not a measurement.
{"formula": "ZnSiAs2", "space_group": "I-42d", "property": "relaxed structure and ground state", "method": {"name": "r²SCAN0", "program": "dft", "in_general": "The crystal is relaxed with density functional theory in a plane-wave PAW code, using r²SCAN0, a hybrid of r²SCAN with a quarter of exact exchange, with spin. DFT starts from a learned potential's guess (PET-MAD or PET-OMat) where that lies near the starting structure, and from the starting structure too where the guess goes far. A few collinear magnetic orders are tried wherever a moment survives, and the relaxation keeps the starting symmetry unless such an order lowers it. All this is at 0 K, for perfectly ordered crystals, without zero-point energy, spin–orbit coupling, a Hubbard U or long-range dispersion forces. Here r²SCAN relaxes each crystal first and searches its magnetic orders. r²SCAN0 then relaxes it again on a coarser k-mesh, and its energy is corrected to the usual mesh by the change that r²SCAN shows between the two. In HSE06, where we tested it, that leaves an error of about 2 meV per atom in an insulator, and up to 20 in a metal. Where both functionals give a crystal no moments and a gap of over 0.15 eV, and r²SCAN shows that the coarser mesh displaces its structure, that is corrected in the same way."}, "values": {"volume_Å3_per_atom": 21.26, "density_g_per_cm3": 4.75, "formation_energy_eV_per_atom": -0.332, "band_gap_eV": 2.55, "least_direct_gap_eV": 2.55, "magnetic_order": "none"}, "structure": {"cell": {"a": 5.596, "c": 10.864}, "sites": [["Zn", "4a", 0, 0, 0], ["Si", "4b", 0, 0, 0.5], ["As", "8d", 0.2653, 0.25, 0.125]], "relaxed_in": "r²SCAN0", "starting_structure": "a calculated one from the Materials Project", "before_relaxation": {"space_group": "I-42d", "cell": {"a": 5.607, "c": 10.939}, "sites": [["Zn", "4a", 0, 0, 0], ["Si", "4b", 0, 0, 0.5], ["As", "8d", 0.2628, 0.25, 0.125]]}}, "notes_on_the_results": {"notes": ["Relaxed ZnSiAs₂: space group I-42d, 8 atoms in the primitive cell, 21.26 Å³ per atom, 4.75 g/cm³", "Neighbours: Zn has 4 As at 2.45 Å [ZnAs₄ tetrahedron]. Si has 4 As at 2.35 Å [SiAs₄ tetrahedron]. As has 2 Si at 2.35 Å and 2 Zn at 2.45 Å. The shortest Zn–Zn distance is 3.90 Å, Zn–Si 3.90 Å and Si–Si 3.90 Å.", "Formation energy: −0.332 eV per atom, from hcp Zn (space group P6_3/mmc), Si (space group Fd-3m) and grey As (space group R-3m).", "Magnetism: no moments.", "r²SCAN had relaxed the crystal to 21.46 Å³ per atom.", "Band gap (r²SCAN0): 2.55 eV, direct, at Γ. On this structure r²SCAN's gap is 1.41 eV, and direct."]}, "run_times": {"this_calculation": ["r²SCAN single point, 4 runs (8 atoms): from 4 s (32 k-points) to 21 s (75 k-points, spin-polarised) on 4 vCPUs, summing to 49 s.", "r²SCAN relaxation (8 atoms, 75 k-points, 4 steps): 17 s on 4 vCPUs (AMD EPYC).", "r²SCAN0 relaxation (8 atoms, 32 k-points, 4 steps): 2.1 min on 16 vCPUs (Intel Xeon).", "r²SCAN single point with band energies, 2 runs (8 atoms, 75 k-points): 10 s (bands at 11 k-points) and 13 s (bands at 61 k-points) on 4 vCPUs.", "r²SCAN0 single point with band energies (8 atoms, 5×5×5 k-mesh, bands at 5 k-points): 87 s on 16 vCPUs (AMD EPYC).", "Together these used 62 vCPU-minutes."]}}